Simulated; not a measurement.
{"formula": "KLuMgTe3", "space_group": "Cmcm", "property": "orbital make-up of the electronic states", "method": {"name": "r²SCAN+rVV10, with Löwdin's projections of the states", "program": "our DFT code", "known_error": "In our tests on 61 crystals, our DFT code and VASP agreed within 0.05 eV on a centre and 1 point on a share nine times in ten, but another choice of orbitals often changes a share by 10 to 60% of itself, and typically moves a centre by 0.1 eV, or by 0.3 for an early metal's d and 0.7 for a metal's p."}, "notes": ["Our DFT code projects the states on free atoms' orbitals, made orthogonal by Löwdin's method, and our own script averages over energy, so counts and shares are approximate.", "A shell's centre is the mean energy of the middle 80% of its filled states, over all its element's atoms, and its marks are the means around their 10% and 90% points. Its count includes its share of the bonds, so a formally empty shell has one too.", "Energies are from the valence-band top, and states are counted down to −12 eV, or −17 for K 3p, Lu 5d, Te 5s and Te 5p. A shell may have gaps between its marks, so its centre is a mean and needn't be a level. Weight in a distant band can pull a mark far out, and the centre too.", "The shares of the highest filled and the lowest empty state are means over any states that are degenerate with them. Those within 0.3 eV can differ, since a flatter band nearby can outweigh that state.", "The rest of the states lies in shells that aren't named, such as most elements' outer s, or in no orbital, as between the atoms. Most metals' empty p shells aren't projected on, so their neighbours' counts and shares take in part of that weight.", "The d shell of Lu is wide enough to take in part of the neighbours' states, so its weight in the filled states can be too high.", "r²SCAN puts Lu's filled 4f levels too high, so their centre is too shallow.", "These states are calculated without spin–orbit coupling, which would split Lu 4f and Te 5p.", "The remaining notes are on the crystal's structure and ground state.", "The gap in r²SCAN+rVV10 is typically 20 to 30% too narrow, by our tests.", "With spin–orbit coupling a gap in r²SCAN+rVV10 is usually too narrow, so it needn't be nearer the real one than the gap without."], "values": {"filled_shells": {"K 3p": {"electrons_per_atom": 6.0, "centre_eV": -13.88, "lower_mark_eV": -13.9, "upper_mark_eV": -13.8}, "Lu 5d": {"electrons_per_atom": 1.9, "centre_eV": null, "lower_mark_eV": null, "upper_mark_eV": -1.0}, "Lu 4f": {"electrons_per_atom": 14.0, "centre_eV": -4.95, "lower_mark_eV": -5.0, "upper_mark_eV": -4.9}, "Te 5s": {"electrons_per_atom": 1.8, "centre_eV": -10.27, "lower_mark_eV": -10.9, "upper_mark_eV": -8.7}, "Te 5p": {"electrons_per_atom": 4.9, "centre_eV": -1.8, "lower_mark_eV": -3.4, "upper_mark_eV": -0.6}}, "shares_within_0.3_eV_of_the_valence_band_top_percent": {"Te 5p": 95, "Lu 5d": 2, "the rest": 2}, "shares_within_0.3_eV_of_the_conduction_band_bottom_percent": {"Lu 5d": 72, "Te 5p": 6, "Te 5s": 1, "the rest": 21}, "shares_of_the_highest_filled_state_percent": {"Te 5p": 98, "the rest": 2}, "shares_of_the_lowest_empty_state_percent": {"Lu 5d": 68, "Te 5p": 4, "Te 5s": 1, "the rest": 27}}, "structure": {"cell": {"a": 4.413, "b": 15.486, "c": 11.585}, "sites": [["K", "4c", 0, 0.2494, 0.25], ["Lu", "4a", 0, 0, 0], ["Mg", "4c", 0, 0.5355, 0.25], ["Te", "4c", 0, 0.927, 0.25], ["Te", "8f", 0, 0.3694, 0.5514]], "relaxed_in": "r²SCAN+rVV10", "starting_structure": "a calculated one from the Open Quantum Materials Database"}, "ground_state": {"method": "r²SCAN+rVV10", "program": "our DFT code", "energy_above_hull_meV_per_atom": 31, "magnetic_order": "none"}, "notes_on_the_results": {"notes": ["Part of Lu 5d lies far down, among the s bands, which pull its lower mark down to −9.9 eV, and can pull its centre too, which comes out at −2.82 eV, so neither is given as a value.", "The highest energy at which K 3p holds most of the states is −13.82 eV, and the next band begins 2.55 eV above that."]}, "run_times": {"this_property": ["Our DFT code, r²SCAN+rVV10 single point with density of states (12 atoms, 108 k-points, 845-point k-mesh for the density of states): 1.7 min on 16 vCPUs (Intel Xeon)."]}}